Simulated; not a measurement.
{"material": "amorphous Ge₈₁Al₁₂Ti₇ oxide", "family": "optical oxide films and glasses", "design": {"base": "Ge", "second": "Al", "second_percent": 12, "third": "Ti", "third_percent": 7, "fourth": null, "fourth_percent": 0}, "nominal_atomic_percent": {"Al": 4.08, "Ge": 27.55, "O": 65.99, "Ti": 2.38}, "method": "One cell of this glass, which learned potentials quenched from the melt and DFT then relaxed. One cell's values scatter about the glass's. Springs kept the hot anions from pairing. So fast a quench leaves more disorder than a real glass has, and the composition may really crystallise or unmix. VASP then calculated the cells in r²SCAN+rVV10 at one k-point, without spin. A cell counts as relaxed if no force is over 0.15 eV/Å. A learned potential proposes how the ions follow a strain or a field, and directions in which it slides are pinned. That can leave one cell's modulus a fifth too high. The moduli are Voigt's averages, an upper bound. Neighbours are counted within 1.32 times the cation's usual distance to its three nearest anions, and their means are over the cations. The mean bond length averages each kind of bond's median. The formation energy is from the elements' crystals and molecules, whose runs had their own cutoff and k-meshes, with no correction. The electrons' responses are plain r²SCAN's. The spectrum is of independent electrons on a finer mesh, with the empty bands raised by HSE06's shift. Tauc's line is fitted where α is 30,000 to 200,000 per cm, and no gap is given where it ends well below the cells' lowest transitions. The index is at 633 nm, from ε∞ in a finite field, with that spectrum's dispersion.", "check_against_measurements": {"summary": "Against measurements on dense films and bulk glasses of oxides and oxynitrides, this method's mean error, and its root-mean-square error in a change, were: density 1% low and 5% (45 cases); Young's modulus 18% low and 21% (29 cases); index 1% high and 3% (34 cases); dielectric constant κ 3% low and 37% (76 cases); Tauc gap 13% low and 23% (31 cases, and 1 with no value). Over amorphous materials of all sorts, they were 1% high and 2% for 50 bond lengths, and 1% high and 13% for 53 coordination numbers. No formation energy or thermal conductivity was compared.", "properties": {"density": {"bar": "met", "least_change_taken_as_resolved": "12%"}, "Young's modulus": {"bar": "missed, with an error in a change of 21% (23% among films), against a bar of 11% and 64% for predicting no change", "least_change_taken_as_resolved": "26%"}, "refractive index": {"bar": "missed, with an error in a change of 4.1% among films, against a bar of 3.5% and 19% for predicting no change", "least_change_taken_as_resolved": "7%"}, "dielectric constant κ": {"bar": "missed, with an error in a change of 37% (45% among films), against a bar of 15% and 90% for predicting no change", "least_change_taken_as_resolved": "57%"}, "Tauc gap": {"bar": "missed, with an error in a change of 23%, against a bar of 9% and 39% for predicting no change", "least_change_taken_as_resolved": "26%"}, "mean bond length": {"bar": "missed, with an error in a change of 2.7% among films, against a bar of 2% and 22% for predicting no change", "least_change_taken_as_resolved": "4%"}, "mean coordination number": {"bar": "missed, with an error in a change of 13% (15% among films), against a bar of 10% and 69% for predicting no change", "least_change_taken_as_resolved": "17%"}}}, "atoms_in_the_cell": {"Al": 4, "Ge": 27, "O": 66, "Ti": 3}, "density_g_per_cm3": 3.61, "youngs_modulus_gpa": 53.594, "mean_coordination": 4.118, "mean_bond_length_angstrom": 1.765, "formation_energy_ev_per_atom": -1.983, "static_dielectric_constant": 6.488, "refractive_index": 1.686, "tauc_gap_ev": 4.992, "bulk_modulus_gpa": 36.707, "shear_modulus_gpa": 21.324, "electronic_dielectric_constant": 2.773, "hse06_gap_between_levels_at_gamma_ev": 4.521, "failures": [], "structure_from_the_learned_potential": {"cubic_cell_side_angstrom": 11.531, "positions_angstrom": {"Al": [[3.484, 10.027, 8.965], [5.972, 7.905, 1.924], [6.316, 10.596, 3.395], [8.295, 5.683, 2.051]], "Ge": [[11.141, 1.277, 8.07], [10.753, 0.166, 1.935], [10.829, 9.846, 7.645], [7.764, 11.0, 6.443], [5.608, 6.087, 3.986], [3.539, 8.97, 3.502], [4.918, 1.127, 1.486], [7.151, 5.756, 6.552], [6.14, 11.405, 9.251], [11.159, 5.945, 3.3], [9.748, 3.013, 2.614], [5.425, 7.737, 10.224], [5.216, 5.01, 8.861], [9.152, 2.181, 5.757], [1.855, 9.894, 6.057], [9.479, 2.902, 10.046], [1.361, 3.219, 2.419], [8.491, 7.007, 10.748], [0.865, 8.609, 10.051], [4.052, 3.496, 3.553], [11.198, 4.357, 6.039], [6.575, 2.612, 10.571], [9.709, 5.519, 8.343], [1.978, 0.828, 0.455], [2.553, 6.037, 10.378], [4.787, 4.189, 6.186], [1.615, 7.685, 1.342]], "O": [[6.792, 6.483, 2.491], [0.418, 8.266, 0.209], [11.006, 11.37, 3.621], [2.972, 9.943, 7.319], [7.017, 7.175, 9.808], [7.269, 10.56, 4.85], [6.945, 6.598, 5.044], [8.69, 6.272, 7.135], [9.648, 6.495, 2.789], [4.62, 10.28, 3.637], [6.97, 10.737, 10.715], [8.394, 5.725, 0.335], [8.215, 2.629, 11.215], [1.745, 1.232, 10.306], [10.554, 1.22, 6.37], [4.093, 2.928, 5.219], [10.376, 1.865, 1.497], [4.399, 5.67, 5.293], [5.387, 4.526, 3.137], [8.387, 3.995, 2.531], [8.878, 4.079, 8.898], [2.663, 8.921, 1.98], [5.914, 6.16, 7.753], [2.143, 9.748, 10.07], [9.444, 3.85, 6.101], [11.016, 3.408, 10.707], [1.219, 1.714, 3.222], [5.389, 2.261, 0.244], [11.269, 5.133, 7.63], [8.607, 8.559, 0.038], [10.926, 8.925, 9.138], [5.277, 7.987, 0.375], [2.417, 8.809, 4.789], [0.671, 11.341, 1.005], [1.545, 7.066, 9.43], [7.828, 1.27, 6.324], [9.338, 10.924, 1.254], [1.515, 0.018, 5.485], [0.576, 3.045, 5.393], [4.725, 8.783, 9.127], [6.912, 9.375, 2.167], [2.332, 4.361, 10.07], [4.177, 4.047, 7.834], [0.287, 9.143, 6.396], [6.187, 4.235, 10.037], [6.614, 1.576, 9.183], [9.738, 1.426, 9.107], [0.681, 2.603, 8.355], [0.256, 11.232, 8.189], [4.438, 11.421, 9.41], [9.7, 2.042, 4.08], [2.551, 6.413, 0.542], [6.632, 10.684, 7.724], [6.579, 4.091, 6.245], [11.348, 5.757, 4.999], [0.947, 6.887, 2.736], [9.831, 6.614, 9.69], [6.314, 0.356, 2.159], [4.325, 6.194, 9.915], [4.745, 7.585, 3.253], [2.535, 4.299, 3.082], [1.701, 2.648, 0.79], [11.294, 4.147, 2.604], [3.543, 0.187, 0.869], [9.239, 10.204, 7.034], [4.022, 2.023, 2.673]], "Ti": [[7.888, 10.08, 0.624], [0.352, 1.115, 4.726], [1.163, 2.962, 10.106]]}}, "structure_relaxed_by_dft": {"cubic_cell_side_angstrom": 11.456, "positions_angstrom": {"Al": [[3.424, 10.034, 8.958], [5.92, 7.864, 1.901], [6.259, 10.558, 3.377], [8.229, 5.623, 2.014]], "Ge": [[11.093, 1.252, 8.042], [10.685, 0.134, 1.924], [10.725, 9.762, 7.601], [7.677, 10.935, 6.415], [5.574, 6.032, 3.929], [3.501, 8.918, 3.495], [4.86, 1.113, 1.46], [7.148, 5.718, 6.493], [6.063, 11.359, 9.211], [11.092, 5.905, 3.256], [9.675, 2.979, 2.585], [5.421, 7.736, 10.126], [5.199, 4.995, 8.797], [9.079, 2.181, 5.734], [1.817, 9.797, 6.048], [9.442, 2.883, 10.021], [1.353, 3.166, 2.365], [8.45, 6.92, 10.671], [0.814, 8.589, 10.016], [4.015, 3.464, 3.518], [11.181, 4.319, 5.996], [6.544, 2.626, 10.525], [9.693, 5.47, 8.283], [1.959, 0.755, 0.385], [2.539, 6.044, 10.281], [4.796, 4.118, 6.142], [1.604, 7.654, 1.336]], "O": [[6.749, 6.449, 2.446], [0.355, 8.194, 0.234], [10.907, 11.245, 3.615], [2.922, 9.878, 7.32], [6.999, 7.137, 9.696], [7.21, 10.476, 4.822], [6.918, 6.546, 4.98], [8.675, 6.265, 7.095], [9.594, 6.458, 2.701], [4.562, 10.248, 3.622], [6.88, 10.663, 10.665], [8.322, 5.605, 0.296], [8.176, 2.637, 11.202], [1.694, 1.19, 10.171], [10.469, 1.201, 6.349], [4.108, 2.849, 5.171], [10.305, 1.829, 1.462], [4.365, 5.583, 5.229], [5.353, 4.479, 3.058], [8.307, 3.961, 2.569], [8.845, 4.026, 8.824], [2.637, 8.908, 1.964], [5.88, 6.133, 7.662], [2.103, 9.728, 10.086], [9.411, 3.849, 6.058], [10.979, 3.44, 10.65], [1.16, 1.654, 3.153], [5.32, 2.272, 0.234], [11.265, 5.114, 7.582], [8.532, 8.452, 0.079], [10.779, 8.905, 9.136], [5.25, 7.962, 0.351], [2.402, 8.704, 4.795], [0.646, 11.203, 0.958], [1.518, 7.075, 9.34], [7.733, 1.279, 6.284], [9.252, 10.827, 1.274], [1.491, 11.443, 5.452], [0.611, 2.997, 5.337], [4.726, 8.854, 9.098], [6.837, 9.338, 2.162], [2.357, 4.36, 9.983], [4.176, 3.988, 7.792], [0.259, 9.011, 6.378], [6.161, 4.257, 10.008], [6.628, 1.582, 9.137], [9.721, 1.374, 9.133], [0.676, 2.615, 8.279], [0.289, 11.126, 8.104], [4.357, 0.003, 9.361], [9.656, 2.012, 4.062], [2.571, 6.415, 0.521], [6.548, 10.608, 7.695], [6.596, 4.035, 6.199], [11.281, 5.722, 4.955], [0.991, 6.818, 2.729], [9.829, 6.547, 9.65], [6.273, 0.409, 2.172], [4.3, 6.22, 9.795], [4.697, 7.537, 3.225], [2.49, 4.269, 3.069], [1.701, 2.591, 0.731], [11.215, 4.11, 2.55], [3.53, 0.127, 0.814], [9.142, 10.128, 6.996], [3.91, 2.003, 2.612]], "Ti": [[7.821, 9.991, 0.623], [0.329, 1.085, 4.691], [1.184, 2.962, 10.028]]}}, "run_times": ["melt and quench on the learned potential PET-MAD-S 1.6 (with VASP's single points, to correct its pressure), 6 runs (97 to 100 atoms): 3,890 to 18,913 s each on 4 vCPUs (AMD EPYC, Intel Xeon).", "r²SCAN+rVV10 relaxation in VASP, 6 runs (97 to 100 atoms): 973 to 2,611 s each on 16 vCPUs (AMD EPYC, Intel Xeon).", "r²SCAN response to a field in VASP, 4 runs (100 atoms): 1,407 to 3,068 s each on 16 vCPUs (AMD EPYC, Intel Xeon).", "r²SCAN response to a field in VASP (again, by damped steps, as the Born charges had missed their sum rule), 2 runs (100 atoms): 3,351 to 4,932 s each on 16 vCPUs (AMD EPYC).", "r²SCAN+rVV10 force constants in VASP, 4 runs (100 atoms): 1,453 to 2,046 s each on 16 vCPUs (AMD EPYC, Intel Xeon).", "r²SCAN+rVV10 elastic constants in VASP, 6 runs (97 to 100 atoms): 1,762 to 3,592 s each on 16 vCPUs (AMD EPYC, Intel Xeon).", "HSE06 levels in VASP, 4 runs (100 atoms): 287 to 363 s each on 16 vCPUs (AMD EPYC, Intel Xeon).", "r²SCAN optical spectrum in VASP, 4 runs (100 atoms): 975 to 1,537 s each on 16 vCPUs (AMD EPYC)."]}